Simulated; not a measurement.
{"formula": "RbTl5Br6", "space_group": "C2/m", "property": "spin–orbit splittings at the band edges", "method": {"name": "r²SCAN with spin–orbit coupling", "program": "dft", "known_error": "In our tests on 11 semiconductors with no atom heavier than tellurium, r²SCAN's split-off energies were typically 5% under the measured ones (in Carrier and Wei, arXiv:cond-mat/0403409), while its gaps are usually too narrow, and its spin splittings have had only one test against measurement (Sakano et al., arXiv:1205.3005)."}, "notes": ["The bands, and so the gap, were made self-consistent with spin–orbit coupling, with no atom moved.", "The crystal has an inversion, which with time reversal keeps every level twofold, so no band's spins are split.", "Coordinates of k are in the reciprocal axes of the conventional cell.", "The remaining notes are on the crystal's structure and ground state.", "Without spin–orbit coupling, the gap in r²SCAN+rVV10 of a halide of Tl or Pb is typically about 10% too narrow.", "With spin–orbit coupling a gap in r²SCAN+rVV10 is usually too narrow, so it needn't be nearer the real one than the gap without."], "values": {"r²SCAN_gap_without_the_coupling_eV": 2.88, "r²SCAN_gap_with_the_coupling_eV": 2.6, "valence_top_at": "Γ", "conduction_bottom_at": "zone-boundary point k = (0, 1, 0)", "valence_spin_splitting_meV": 0, "valence_spin_splitting_coefficient_α_eV_Å": 0, "conduction_spin_splitting_meV": 0, "conduction_spin_splitting_coefficient_α_eV_Å": 0}, "structure": {"cell": {"a": 8.134, "b": 14.083, "c": 8.135, "beta": 109.46}, "sites": [["Rb", "2a", 0, 0, 0], ["Tl", "2d", 0, 0.5, 0.5], ["Tl", "4g", 0, 0.3326, 0], ["Tl", "4h", 0, 0.165, 0.5], ["Br", "4i", 0.2558, 0, 0.7509], ["Br", "8j", 0.2462, 0.331, 0.7466]], "relaxed_in": "r²SCAN+rVV10", "starting_structure": "a calculated one from the Alexandria database"}, "ground_state": {"method": "r²SCAN+rVV10", "program": "dft", "energy_above_hull_meV_per_atom": 30, "magnetic_order": "none"}, "notes_on_the_results": {"notes": ["Without the coupling, neither edge is a threefold level that lies clear of the other bands, so no split-off energy is given."]}, "run_times": {"this_property": ["r²SCAN single point, 2 runs (12 atoms): 13 s (3×3×3 k-mesh) and 33 s (100 k-points) on 4 vCPUs (Intel Xeon).", "r²SCAN single point with band energies, 2 runs (12 atoms, 3×3×3 k-mesh): 5 s (bands at 75 k-points) and 32 s (bands at 47 k-points) on 16 vCPUs.", "r²SCAN+SOC single point with band energies (12 atoms, 3×3×3 k-mesh, with a search for the band edges over many further k-points): 7 s on 16 vCPUs (AMD EPYC).", "Together these used 15 vCPU-minutes."]}}